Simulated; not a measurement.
{"material": "amorphous Ti₀.₆Zr₀.₄O₂ on 4H-SiC", "family": "amorphous insulators on GaN and silicon carbide", "design": {"channel": "4H-SiC", "host": "Ti", "guest": "Zr", "share": 0.4, "nitrogen": 0}, "what": "one periodic stack of amorphous Ti₀.₆Zr₀.₄O₂ and 4H-SiC(0001), with two interfaces", "formula": "Ti19Zr13C120H24O76Si120", "method": "Quenched from the melt with the learned potential PET-MAD, and partly relaxed in r²SCAN with the channel's inner planes held. The barriers use this stack's line-up, HSE06 edges for the channel, and dielectric-dependent PBE0 edges for the vibrating glass. The channel is two mirrored halves, whose backs are capped with hydrogen and face each other across a gap.", "check_against_measurements": {"summary": "Barriers for holes were compared with 18 photoemission values from three groups, mostly of simple oxides on GaN. A change of insulator within one group's values was 0.63 eV off, against 1.03 eV for predicting no change, but among the metal oxides alone it was hardly better than predicting no change. Barriers for electrons failed the same check (1.6 eV off, no better than no change), and oxynitrides, the interface's own dipole and the other properties are unchecked.", "properties": {"barrier for holes": {"bar": "missed, with an error in a change of 0.63 eV, where 0.5 was allowed and predicting no change gives 1.03", "least_change_taken_as_resolved": "0.65 eV"}}, "failed": {"barrier for electrons": "an error in a change of 1.63 eV, against a bar of 0.50 and 1.60 for predicting no change"}}, "known_limit": "Against 12 measured cases on GaN and SiC, ten of this method's conduction edges were within about 0.8 eV, as often high as low. MgO's was about 3 eV too low, and that of an oxide of Al and Ti 1.5 eV too high. So a change in the barrier for electrons between insulators was no better than predicting none.", "caveats": ["By our own rule, a cell is partly crystallised if its cations' strongest Bragg peak is over half a perfect crystal's. Glassy ones have 0.15 to 0.4 of it, and some lie between.", "The hybrid's gaps of these glasses can miss those of real films by about 2 eV either way. Silica's is 9.9 eV against a measured 8.9 (Afanas'ev and Stesmans, 2000), and MgO's barriers on GaN are 2.3 eV for holes and 0.1 for electrons, against a measured 1.2 and 2.8 (Supardan and colleagues, 2019)."], "quench_ps": 14.4, "partly_crystallised": false, "strongest_bragg_peak_of_the_cations": 0.434, "barriers_ev": {"electrons": -0.519, "holes": 2.353}, "r2scan_gap_at_one_k_point_ev": 1.332, "largest_force_left_ev_angstrom": 0.78, "structure_from_learned_potential": {"lattice_angstrom": [[9.228, 5.328, 0.0], [-9.228, 5.328, 0.0], [0.0, 0.0, 43.169]], "sites_fractional": [["Si", 0.9977, 0.5015, 0.6353], ["Si", 0.1655, 0.8367, 0.6348], ["Si", 0.002, 0.0078, 0.637], ["Si", 0.1663, 0.3355, 0.6354], ["Si", 0.3345, 0.6708, 0.6345], ["Si", 0.3369, 0.1721, 0.6358], ["Si", 0.5046, 0.5024, 0.6341], ["Si", 0.6651, 0.8362, 0.6337], ["Si", 0.502, 0.0025, 0.6343], ["Si", 0.6665, 0.3344, 0.6348], ["Si", 0.8336, 0.6715, 0.6346], ["Si", 0.8377, 0.1728, 0.6369], ["C", 0.166, 0.6687, 0.621], ["C", 0.3345, 0.0033, 0.6211], ["C", 0.1688, 0.1699, 0.621], ["C", 0.335, 0.5023, 0.6216], ["C", 0.4997, 0.8358, 0.6192], ["C", 0.5019, 0.3356, 0.6198], ["C", 0.6672, 0.6704, 0.6195], ["C", 0.8343, 0.0044, 0.6216], ["C", 0.6699, 0.1694, 0.621], ["C", 0.8323, 0.5029, 0.6205], ["C", 0.0002, 0.8394, 0.621], ["C", 0.0012, 0.3365, 0.6204], ["Si", 0.1663, 0.6668, 0.5768], ["Si", 0.3334, 0.0007, 0.5769], ["Si", 0.1668, 0.1669, 0.577], ["Si", 0.3334, 0.5002, 0.577], ["Si", 0.4998, 0.8337, 0.5761], ["Si", 0.5003, 0.3336, 0.5764], ["Si", 0.6667, 0.6671, 0.5762], ["Si", 0.8339, 0.0012, 0.5772], ["Si", 0.6677, 0.1672, 0.5769], ["Si", 0.8329, 0.5003, 0.5767], ["Si", 0.9999, 0.8349, 0.577], ["Si", 0.9999, 0.3335, 0.5768], ["C", 0.1667, 0.5, 0.562], ["C", 0.3333, 0.8333, 0.562], ["C", 0.1667, 1.0, 0.562], ["C", 0.3333, 0.3333, 0.562], ["C", 0.5, 0.6667, 0.562], ["C", 0.5, 0.1667, 0.562], ["C", 0.6667, 0.5, 0.562], ["C", 0.8333, 0.8333, 0.562], ["C", 0.6667, 1.0, 0.562], ["C", 0.8333, 0.3333, 0.562], ["C", 0.0, 0.6667, 0.562], ["C", 0.0, 0.1667, 0.562], ["Si", 0.1667, 0.5, 0.5182], ["Si", 0.3333, 0.8333, 0.5182], ["Si", 0.1667, 1.0, 0.5182], ["Si", 0.3333, 0.3333, 0.5182], ["Si", 0.5, 0.6667, 0.5182], ["Si", 0.5, 0.1667, 0.5182], ["Si", 0.6667, 0.5, 0.5182], ["Si", 0.8333, 0.8333, 0.5182], ["Si", 0.6667, 1.0, 0.5182], ["Si", 0.8333, 0.3333, 0.5182], ["Si", 0.0, 0.6667, 0.5182], ["Si", 0.0, 0.1667, 0.5182], ["C", 0.1667, 0.6667, 0.5036], ["C", 0.3333, 0.0, 0.5036], ["C", 0.1667, 0.1667, 0.5036], ["C", 0.3333, 0.5, 0.5036], ["C", 0.5, 0.8333, 0.5036], ["C", 0.5, 0.3333, 0.5036], ["C", 0.6667, 0.6667, 0.5036], ["C", 0.8333, 0.0, 0.5036], ["C", 0.6667, 0.1667, 0.5036], ["C", 0.8333, 0.5, 0.5036], ["C", 0.0, 0.8333, 0.5036], ["C", 0.0, 0.3333, 0.5036], ["Si", 0.1667, 0.6667, 0.4598], ["Si", 0.3333, 0.0, 0.4598], ["Si", 0.1667, 0.1667, 0.4598], ["Si", 0.3333, 0.5, 0.4598], ["Si", 0.5, 0.8333, 0.4598], ["Si", 0.5, 0.3333, 0.4598], ["Si", 0.6667, 0.6667, 0.4598], ["Si", 0.8333, 0.0, 0.4598], ["Si", 0.6667, 0.1667, 0.4598], ["Si", 0.8333, 0.5, 0.4598], ["Si", 0.0, 0.8333, 0.4598], ["Si", 0.0, 0.3333, 0.4598], ["C", 1.0, 0.5, 0.4454], ["C", 0.1667, 0.8333, 0.4454], ["C", 0.0, 0.0, 0.4454], ["C", 0.1667, 0.3333, 0.4454], ["C", 0.3333, 0.6667, 0.4454], ["C", 0.3333, 0.1667, 0.4454], ["C", 0.5, 0.5, 0.4454], ["C", 0.6667, 0.8333, 0.4454], ["C", 0.5, 1.0, 0.4454], ["C", 0.6667, 0.3333, 0.4454], ["C", 0.8333, 0.6667, 0.4454], ["C", 0.8333, 0.1667, 0.4454], ["Si", 1.0, 0.5, 0.4015], ["Si", 0.1667, 0.8333, 0.4015], ["Si", 0.0, 0.0, 0.4015], ["Si", 0.1667, 0.3333, 0.4015], ["Si", 0.3333, 0.6667, 0.4015], ["Si", 0.3333, 0.1667, 0.4015], ["Si", 0.5, 0.5, 0.4015], ["Si", 0.6667, 0.8333, 0.4015], ["Si", 0.5, 1.0, 0.4015], ["Si", 0.6667, 0.3333, 0.4015], ["Si", 0.8333, 0.6667, 0.4015], ["Si", 0.8333, 0.1667, 0.4015], ["C", 0.1667, 0.6667, 0.3869], ["C", 0.3333, 0.0, 0.3869], ["C", 0.1667, 0.1667, 0.3869], ["C", 0.3333, 0.5, 0.3869], ["C", 0.5, 0.8333, 0.3869], ["C", 0.5, 0.3333, 0.3869], ["C", 0.6667, 0.6667, 0.3869], ["C", 0.8333, 0.0, 0.3869], ["C", 0.6667, 0.1667, 0.3869], ["C", 0.8333, 0.5, 0.3869], ["C", 0.0, 0.8333, 0.3869], ["C", 0.0, 0.3333, 0.3869], ["H", 0.1667, 0.6667, 0.3621], ["H", 0.3333, 0.0, 0.3621], ["H", 0.1667, 0.1667, 0.3621], ["H", 0.3333, 0.5, 0.3621], ["H", 0.5, 0.8333, 0.3621], ["H", 0.5, 0.3333, 0.3621], ["H", 0.6667, 0.6667, 0.3621], ["H", 0.8333, 0.0, 0.3621], ["H", 0.6667, 0.1667, 0.3621], ["H", 0.8333, 0.5, 0.3621], ["H", 0.0, 0.8333, 0.3621], ["H", 0.0, 0.3333, 0.3621], ["Si", 0.999, 0.4989, 0.9997], ["Si", 0.1602, 0.8288, 0.9996], ["Si", 0.0007, 0.0039, 0.9991], ["Si", 0.1662, 0.3346, 0.0006], ["Si", 0.3303, 0.6656, 0.0001], ["Si", 0.3285, 0.1645, 0.9985], ["Si", 0.501, 0.5023, 1.0], ["Si", 0.6667, 0.8364, 0.0009], ["Si", 0.4967, 0.9988, 0.0004], ["Si", 0.6667, 0.3337, 0.999], ["Si", 0.8354, 0.6701, 0.0001], ["Si", 0.8285, 0.167, 0.9985], ["C", 0.1642, 0.6654, 0.0148], ["C", 0.3288, 0.9978, 0.0135], ["C", 0.1661, 0.1684, 0.0146], ["C", 0.3336, 0.5009, 0.0148], ["C", 0.498, 0.8322, 0.0147], ["C", 0.498, 0.3323, 0.0131], ["C", 0.6682, 0.6693, 0.0147], ["C", 0.8333, 0.0028, 0.0139], ["C", 0.6635, 0.1664, 0.0146], ["C", 0.8335, 0.5018, 0.014], ["C", 0.999, 0.8362, 0.0146], ["C", 0.9972, 0.332, 0.0143], ["Si", 0.1661, 0.6664, 0.0583], ["Si", 0.3323, 0.9997, 0.0577], ["Si", 0.1666, 0.1669, 0.0581], ["Si", 0.3334, 0.5001, 0.0583], ["Si", 0.4996, 0.833, 0.0583], ["Si", 0.4994, 0.3327, 0.0575], ["Si", 0.6672, 0.6672, 0.0583], ["Si", 0.8336, 0.0009, 0.0579], ["Si", 0.6663, 0.1668, 0.058], ["Si", 0.8335, 0.5003, 0.0579], ["Si", 0.9999, 0.834, 0.0582], ["Si", 0.9992, 0.3328, 0.058], ["C", 0.1667, 0.5, 0.0728], ["C", 0.3333, 0.8333, 0.0728], ["C", 0.1667, 1.0, 0.0728], ["C", 0.3333, 0.3333, 0.0728], ["C", 0.5, 0.6667, 0.0728], ["C", 0.5, 0.1667, 0.0728], ["C", 0.6667, 0.5, 0.0728], ["C", 0.8333, 0.8333, 0.0728], ["C", 0.6667, 1.0, 0.0728], ["C", 0.8333, 0.3333, 0.0728], ["C", 0.0, 0.6667, 0.0728], ["C", 0.0, 0.1667, 0.0728], ["Si", 0.1667, 0.5, 0.1167], ["Si", 0.3333, 0.8333, 0.1167], ["Si", 0.1667, 1.0, 0.1167], ["Si", 0.3333, 0.3333, 0.1167], ["Si", 0.5, 0.6667, 0.1167], ["Si", 0.5, 0.1667, 0.1167], ["Si", 0.6667, 0.5, 0.1167], ["Si", 0.8333, 0.8333, 0.1167], ["Si", 0.6667, 1.0, 0.1167], ["Si", 0.8333, 0.3333, 0.1167], ["Si", 0.0, 0.6667, 0.1167], ["Si", 0.0, 0.1667, 0.1167], ["C", 0.1667, 0.6667, 0.1313], ["C", 0.3333, 0.0, 0.1313], ["C", 0.1667, 0.1667, 0.1313], ["C", 0.3333, 0.5, 0.1313], ["C", 0.5, 0.8333, 0.1313], ["C", 0.5, 0.3333, 0.1313], ["C", 0.6667, 0.6667, 0.1313], ["C", 0.8333, 0.0, 0.1313], ["C", 0.6667, 0.1667, 0.1313], ["C", 0.8333, 0.5, 0.1313], ["C", 0.0, 0.8333, 0.1313], ["C", 0.0, 0.3333, 0.1313], ["Si", 0.1667, 0.6667, 0.175], ["Si", 0.3333, 0.0, 0.175], ["Si", 0.1667, 0.1667, 0.175], ["Si", 0.3333, 0.5, 0.175], ["Si", 0.5, 0.8333, 0.175], ["Si", 0.5, 0.3333, 0.175], ["Si", 0.6667, 0.6667, 0.175], ["Si", 0.8333, 0.0, 0.175], ["Si", 0.6667, 0.1667, 0.175], ["Si", 0.8333, 0.5, 0.175], ["Si", 0.0, 0.8333, 0.175], ["Si", 0.0, 0.3333, 0.175], ["C", 1.0, 0.5, 0.1894], ["C", 0.1667, 0.8333, 0.1894], ["C", 0.0, 0.0, 0.1894], ["C", 0.1667, 0.3333, 0.1894], ["C", 0.3333, 0.6667, 0.1894], ["C", 0.3333, 0.1667, 0.1894], ["C", 0.5, 0.5, 0.1894], ["C", 0.6667, 0.8333, 0.1894], ["C", 0.5, 1.0, 0.1894], ["C", 0.6667, 0.3333, 0.1894], ["C", 0.8333, 0.6667, 0.1894], ["C", 0.8333, 0.1667, 0.1894], ["Si", 1.0, 0.5, 0.2333], ["Si", 0.1667, 0.8333, 0.2333], ["Si", 0.0, 0.0, 0.2333], ["Si", 0.1667, 0.3333, 0.2333], ["Si", 0.3333, 0.6667, 0.2333], ["Si", 0.3333, 0.1667, 0.2333], ["Si", 0.5, 0.5, 0.2333], ["Si", 0.6667, 0.8333, 0.2333], ["Si", 0.5, 1.0, 0.2333], ["Si", 0.6667, 0.3333, 0.2333], ["Si", 0.8333, 0.6667, 0.2333], ["Si", 0.8333, 0.1667, 0.2333], ["C", 0.1667, 0.6667, 0.2479], ["C", 0.3333, 0.0, 0.2479], ["C", 0.1667, 0.1667, 0.2479], ["C", 0.3333, 0.5, 0.2479], ["C", 0.5, 0.8333, 0.2479], ["C", 0.5, 0.3333, 0.2479], ["C", 0.6667, 0.6667, 0.2479], ["C", 0.8333, 0.0, 0.2479], ["C", 0.6667, 0.1667, 0.2479], ["C", 0.8333, 0.5, 0.2479], ["C", 0.0, 0.8333, 0.2479], ["C", 0.0, 0.3333, 0.2479], ["H", 0.1667, 0.6667, 0.2727], ["H", 0.3333, 0.0, 0.2727], ["H", 0.1667, 0.1667, 0.2727], ["H", 0.3333, 0.5, 0.2727], ["H", 0.5, 0.8333, 0.2727], ["H", 0.5, 0.3333, 0.2727], ["H", 0.6667, 0.6667, 0.2727], ["H", 0.8333, 0.0, 0.2727], ["H", 0.6667, 0.1667, 0.2727], ["H", 0.8333, 0.5, 0.2727], ["H", 0.0, 0.8333, 0.2727], ["H", 0.0, 0.3333, 0.2727], ["O", 0.1125, 0.9048, 0.8512], ["O", 0.293, 0.5082, 0.9066], ["O", 0.8785, 0.0235, 0.7353], ["Zr", 0.8406, 0.3518, 0.7047], ["O", 0.6168, 0.0701, 0.8429], ["O", 0.8257, 0.6803, 0.6722], ["O", 0.7644, 0.854, 0.7847], ["O", 0.1301, 0.8027, 0.9622], ["O", 0.4122, 0.1943, 0.7395], ["O", 0.9597, 0.7499, 0.7805], ["O", 0.0138, 0.3632, 0.9112], ["Ti", 0.2406, 0.1419, 0.757], ["O", 0.1816, 0.2302, 0.7306], ["O", 0.3999, 0.1239, 0.851], ["Zr", 0.6802, 0.7176, 0.822], ["O", 0.8538, 0.1785, 0.7911], ["Ti", 0.9198, 0.9051, 0.7602], ["Ti", 0.5703, 0.1313, 0.8763], ["O", 0.3562, 0.1919, 0.6733], ["O", 0.2662, 0.5572, 0.7399], ["O", 0.3309, 0.8468, 0.723], ["O", 0.3465, 0.2635, 0.8004], ["Ti", 0.9483, 0.9195, 0.8742], ["O", 0.984, 0.069, 0.8989], ["Zr", 0.1323, 0.8011, 0.7164], ["Zr", 0.6761, 0.686, 0.6996], ["O", 0.2921, 0.8041, 0.8408], ["O", 0.0626, 0.0757, 0.7865], ["O", 0.1522, 0.7082, 0.9025], ["Zr", 0.586, 0.9382, 0.9293], ["O", 0.0036, 0.4916, 0.9613], ["O", 0.2508, 0.2439, 0.9039], ["Ti", 0.0881, 0.494, 0.7578], ["O", 0.5545, 0.7501, 0.908], ["O", 0.6841, 0.3392, 0.9616], ["Zr", 0.4681, 0.0105, 0.8085], ["O", 0.2718, 0.4603, 0.8517], ["O", 0.5571, 0.9449, 0.7784], ["Ti", 0.0252, 0.2119, 0.809], ["O", 0.8017, 0.8913, 0.8501], ["Ti", 0.1766, 0.494, 0.9391], ["O", 0.1289, 0.4029, 0.7944], ["Zr", 0.1154, 0.2946, 0.8814], ["O", 0.6676, 0.8421, 0.9622], ["O", 0.4992, 0.7109, 0.8474], ["O", 0.706, 0.1153, 0.9049], ["Ti", 0.4509, 0.5748, 0.8784], ["O", 0.5647, 0.2148, 0.794], ["O", 0.1549, 0.8367, 0.6724], ["Zr", 0.8123, 0.3241, 0.9294], ["O", 0.7068, 0.1568, 0.7317], ["O", 0.8553, 0.1909, 0.6754], ["Ti", 0.2458, 0.8673, 0.8811], ["O", 0.5191, 0.5237, 0.9626], ["O", 0.1095, 0.1523, 0.8436], ["Zr", 0.2926, 0.6119, 0.821], ["O", 0.1178, 0.9573, 0.739], ["O", 0.1872, 0.67, 0.7873], ["O", 0.5071, 0.9928, 0.6723], ["O", 0.9978, 0.3367, 0.7296], ["Ti", 0.1619, 0.0983, 0.9312], ["Ti", 0.8861, 0.3792, 0.8216], ["Ti", 0.4469, 0.6149, 0.7502], ["O", 0.6697, 0.5279, 0.7861], ["O", 0.979, 0.4916, 0.6726], ["O", 0.0126, 0.0151, 0.9615], ["O", 0.8981, 0.4588, 0.7814], ["O", 0.4573, 0.6263, 0.7925], ["O", 0.3132, 0.6536, 0.9623], ["O", 0.6608, 0.3147, 0.8937], ["Ti", 0.4606, 0.8388, 0.6972], ["O", 0.8514, 0.6797, 0.8399], ["Ti", 0.5564, 0.3663, 0.8096], ["O", 0.0264, 0.5495, 0.8375], ["Ti", 0.7357, 0.0541, 0.7588], ["O", 0.8805, 0.5409, 0.9116], ["O", 0.8275, 0.7298, 0.7336], ["Ti", 0.0342, 0.1884, 0.7012], ["O", 0.5831, 0.5299, 0.8992], ["O", 0.8127, 0.1675, 0.9609], ["O", 0.3068, 0.1516, 0.9609], ["O", 0.1715, 0.3483, 0.9624], ["Ti", 0.0093, 0.7305, 0.9285], ["Ti", 0.8254, 0.5681, 0.7584], ["O", 0.8399, 0.6816, 0.9615], ["O", 0.7185, 0.4338, 0.727], ["Zr", 0.5026, 0.3283, 0.7041], ["Zr", 0.6657, 0.6729, 0.9351], ["O", 0.1538, 0.3251, 0.6734], ["O", 0.6607, 0.3237, 0.6733], ["O", 0.6491, 0.8271, 0.6719], ["O", 0.5633, 0.781, 0.7271], ["O", 0.9593, 0.2744, 0.8444], ["O", 0.5248, 0.5037, 0.6724], ["O", 0.8573, 0.7592, 0.903], ["O", 0.7269, 0.3821, 0.8368], ["O", 0.5158, 0.5125, 0.7294], ["Zr", 0.0732, 0.745, 0.8166], ["Zr", 0.7476, 0.5254, 0.8743], ["O", 0.5617, 0.5024, 0.843], ["O", 0.1378, 0.9318, 0.9094], ["O", 0.4319, 0.9591, 0.8982], ["O", 0.0056, 0.5921, 0.7325], ["O", 0.4943, 0.986, 0.9628], ["Ti", 0.2446, 0.1025, 0.8279], ["O", 0.0054, 0.0347, 0.675], ["O", 0.3455, 0.6865, 0.6727], ["O", 0.2538, 0.9766, 0.7985]]}, "structure_after_r2scan": {"lattice_angstrom": [[9.228, 5.328, 0.0], [-9.228, 5.328, 0.0], [0.0, 0.0, 43.169]], "sites_fractional": [["Si", 0.0021, 0.5047, 0.6348], ["Si", 0.1672, 0.836, 0.6346], ["Si", 0.0022, 0.0051, 0.6354], ["Si", 0.1684, 0.3349, 0.6354], ["Si", 0.3393, 0.6738, 0.6359], ["Si", 0.338, 0.1718, 0.6351], ["Si", 0.5076, 0.5029, 0.6353], ["Si", 0.6668, 0.8358, 0.6347], ["Si", 0.502, 0.0019, 0.6344], ["Si", 0.6686, 0.3344, 0.6339], ["Si", 0.8349, 0.6723, 0.6345], ["Si", 0.8375, 0.1704, 0.6349], ["C", 0.1698, 0.6694, 0.6209], ["C", 0.335, 0.003, 0.6209], ["C", 0.1698, 0.1697, 0.6207], ["C", 0.3371, 0.503, 0.6226], ["C", 0.5024, 0.8367, 0.6196], ["C", 0.5036, 0.3362, 0.6198], ["C", 0.6683, 0.6704, 0.6198], ["C", 0.8346, 0.0026, 0.6208], ["C", 0.6698, 0.1685, 0.6204], ["C", 0.835, 0.5037, 0.6206], ["C", 0.002, 0.8381, 0.6205], ["C", 0.0032, 0.3376, 0.6205], ["Si", 0.1674, 0.6669, 0.5768], ["Si", 0.3335, 0.0005, 0.5768], ["Si", 0.1672, 0.167, 0.5768], ["Si", 0.334, 0.5006, 0.5774], ["Si", 0.5003, 0.8337, 0.5764], ["Si", 0.5006, 0.334, 0.5764], ["Si", 0.6667, 0.6671, 0.5764], ["Si", 0.8333, 0.0003, 0.5768], ["Si", 0.6673, 0.1666, 0.5765], ["Si", 0.8334, 0.5007, 0.5766], ["Si", 0.0002, 0.8345, 0.5767], ["Si", 0.0006, 0.334, 0.5767], ["C", 0.1667, 0.5, 0.562], ["C", 0.3333, 0.8333, 0.562], ["C", 0.1667, 1.0, 0.562], ["C", 0.3333, 0.3333, 0.562], ["C", 0.5, 0.6667, 0.562], ["C", 0.5, 0.1667, 0.562], ["C", 0.6667, 0.5, 0.562], ["C", 0.8333, 0.8333, 0.562], ["C", 0.6667, 1.0, 0.562], ["C", 0.8333, 0.3333, 0.562], ["C", 0.0, 0.6667, 0.562], ["C", 0.0, 0.1667, 0.562], ["Si", 0.1667, 0.5, 0.5182], ["Si", 0.3333, 0.8333, 0.5182], ["Si", 0.1667, 1.0, 0.5182], ["Si", 0.3333, 0.3333, 0.5182], ["Si", 0.5, 0.6667, 0.5182], ["Si", 0.5, 0.1667, 0.5182], ["Si", 0.6667, 0.5, 0.5182], ["Si", 0.8333, 0.8333, 0.5182], ["Si", 0.6667, 1.0, 0.5182], ["Si", 0.8333, 0.3333, 0.5182], ["Si", 0.0, 0.6667, 0.5182], ["Si", 0.0, 0.1667, 0.5182], ["C", 0.1667, 0.6667, 0.5036], ["C", 0.3333, 0.0, 0.5036], ["C", 0.1667, 0.1667, 0.5036], ["C", 0.3333, 0.5, 0.5036], ["C", 0.5, 0.8333, 0.5036], ["C", 0.5, 0.3333, 0.5036], ["C", 0.6667, 0.6667, 0.5036], ["C", 0.8333, 0.0, 0.5036], ["C", 0.6667, 0.1667, 0.5036], ["C", 0.8333, 0.5, 0.5036], ["C", 0.0, 0.8333, 0.5036], ["C", 0.0, 0.3333, 0.5036], ["Si", 0.1667, 0.6667, 0.4598], ["Si", 0.3333, 0.0, 0.4598], ["Si", 0.1667, 0.1667, 0.4598], ["Si", 0.3333, 0.5, 0.4598], ["Si", 0.5, 0.8333, 0.4598], ["Si", 0.5, 0.3333, 0.4598], ["Si", 0.6667, 0.6667, 0.4598], ["Si", 0.8333, 0.0, 0.4598], ["Si", 0.6667, 0.1667, 0.4598], ["Si", 0.8333, 0.5, 0.4598], ["Si", 0.0, 0.8333, 0.4598], ["Si", 0.0, 0.3333, 0.4598], ["C", 1.0, 0.5, 0.4454], ["C", 0.1667, 0.8333, 0.4454], ["C", 0.0, 0.0, 0.4454], ["C", 0.1667, 0.3333, 0.4454], ["C", 0.3333, 0.6667, 0.4454], ["C", 0.3333, 0.1667, 0.4454], ["C", 0.5, 0.5, 0.4454], ["C", 0.6667, 0.8333, 0.4454], ["C", 0.5, 1.0, 0.4454], ["C", 0.6667, 0.3333, 0.4454], ["C", 0.8333, 0.6667, 0.4454], ["C", 0.8333, 0.1667, 0.4454], ["Si", 1.0, 0.5, 0.4015], ["Si", 0.1667, 0.8333, 0.4015], ["Si", 0.0, 0.0, 0.4015], ["Si", 0.1667, 0.3333, 0.4015], ["Si", 0.3333, 0.6667, 0.4015], ["Si", 0.3333, 0.1667, 0.4015], ["Si", 0.5, 0.5, 0.4015], ["Si", 0.6667, 0.8333, 0.4015], ["Si", 0.5, 1.0, 0.4015], ["Si", 0.6667, 0.3333, 0.4015], ["Si", 0.8333, 0.6667, 0.4015], ["Si", 0.8333, 0.1667, 0.4015], ["C", 0.1667, 0.6667, 0.3869], ["C", 0.3333, 0.0, 0.3869], ["C", 0.1667, 0.1667, 0.3869], ["C", 0.3333, 0.5, 0.3869], ["C", 0.5, 0.8333, 0.3869], ["C", 0.5, 0.3333, 0.3869], ["C", 0.6667, 0.6667, 0.3869], ["C", 0.8333, 0.0, 0.3869], ["C", 0.6667, 0.1667, 0.3869], ["C", 0.8333, 0.5, 0.3869], ["C", 0.0, 0.8333, 0.3869], ["C", 0.0, 0.3333, 0.3869], ["H", 0.1667, 0.6667, 0.3621], ["H", 0.3333, 0.0, 0.3621], ["H", 0.1667, 0.1667, 0.3621], ["H", 0.3333, 0.5, 0.3621], ["H", 0.5, 0.8333, 0.3621], ["H", 0.5, 0.3333, 0.3621], ["H", 0.6667, 0.6667, 0.3621], ["H", 0.8333, 0.0, 0.3621], ["H", 0.6667, 0.1667, 0.3621], ["H", 0.8333, 0.5, 0.3621], ["H", 0.0, 0.8333, 0.3621], ["H", 0.0, 0.3333, 0.3621], ["Si", 0.9989, 0.5004, 0.9997], ["Si", 0.1602, 0.829, 0.9992], ["Si", 0.0001, 0.0013, 0.9997], ["Si", 0.1652, 0.3364, 0.0006], ["Si", 0.332, 0.6672, 0.9986], ["Si", 0.3308, 0.1627, 0.9996], ["Si", 0.5003, 0.4986, 0.9998], ["Si", 0.6654, 0.8317, 0.0002], ["Si", 0.4983, 0.9989, 0.0013], ["Si", 0.6663, 0.3301, 0.9995], ["Si", 0.8335, 0.6662, 0.0008], ["Si", 0.8309, 0.1666, 0.0002], ["C", 0.1657, 0.6659, 0.0139], ["C", 0.3291, 0.9961, 0.0142], ["C", 0.1663, 0.1685, 0.014], ["C", 0.3343, 0.5015, 0.0139], ["C", 0.4989, 0.8311, 0.0145], ["C", 0.4985, 0.3305, 0.0135], ["C", 0.6669, 0.6662, 0.0146], ["C", 0.8325, 0.9993, 0.0136], ["C", 0.6648, 0.1652, 0.0154], ["C", 0.8326, 0.4993, 0.0142], ["C", 0.9981, 0.8338, 0.0147], ["C", 0.9981, 0.3339, 0.0147], ["Si", 0.1667, 0.6666, 0.0579], ["Si", 0.3322, 0.9989, 0.0581], ["Si", 0.1666, 0.1671, 0.058], ["Si", 0.3336, 0.5006, 0.0579], ["Si", 0.4995, 0.8323, 0.0582], ["Si", 0.4996, 0.3324, 0.0578], ["Si", 0.6669, 0.6667, 0.0583], ["Si", 0.8331, 0.9997, 0.058], ["Si", 0.6663, 0.1665, 0.0584], ["Si", 0.8333, 0.4997, 0.0581], ["Si", 0.9997, 0.8335, 0.0583], ["Si", 0.9995, 0.3336, 0.0583], ["C", 0.1667, 0.5, 0.0728], ["C", 0.3333, 0.8333, 0.0728], ["C", 0.1667, 1.0, 0.0728], ["C", 0.3333, 0.3333, 0.0728], ["C", 0.5, 0.6667, 0.0728], ["C", 0.5, 0.1667, 0.0728], ["C", 0.6667, 0.5, 0.0728], ["C", 0.8333, 0.8333, 0.0728], ["C", 0.6667, 1.0, 0.0728], ["C", 0.8333, 0.3333, 0.0728], ["C", 0.0, 0.6667, 0.0728], ["C", 0.0, 0.1667, 0.0728], ["Si", 0.1667, 0.5, 0.1167], ["Si", 0.3333, 0.8333, 0.1167], ["Si", 0.1667, 1.0, 0.1167], ["Si", 0.3333, 0.3333, 0.1167], ["Si", 0.5, 0.6667, 0.1167], ["Si", 0.5, 0.1667, 0.1167], ["Si", 0.6667, 0.5, 0.1167], ["Si", 0.8333, 0.8333, 0.1167], ["Si", 0.6667, 1.0, 0.1167], ["Si", 0.8333, 0.3333, 0.1167], ["Si", 0.0, 0.6667, 0.1167], ["Si", 0.0, 0.1667, 0.1167], ["C", 0.1667, 0.6667, 0.1313], ["C", 0.3333, 0.0, 0.1313], ["C", 0.1667, 0.1667, 0.1313], ["C", 0.3333, 0.5, 0.1313], ["C", 0.5, 0.8333, 0.1313], ["C", 0.5, 0.3333, 0.1313], ["C", 0.6667, 0.6667, 0.1313], ["C", 0.8333, 0.0, 0.1313], ["C", 0.6667, 0.1667, 0.1313], ["C", 0.8333, 0.5, 0.1313], ["C", 0.0, 0.8333, 0.1313], ["C", 0.0, 0.3333, 0.1313], ["Si", 0.1667, 0.6667, 0.175], ["Si", 0.3333, 0.0, 0.175], ["Si", 0.1667, 0.1667, 0.175], ["Si", 0.3333, 0.5, 0.175], ["Si", 0.5, 0.8333, 0.175], ["Si", 0.5, 0.3333, 0.175], ["Si", 0.6667, 0.6667, 0.175], ["Si", 0.8333, 0.0, 0.175], ["Si", 0.6667, 0.1667, 0.175], ["Si", 0.8333, 0.5, 0.175], ["Si", 0.0, 0.8333, 0.175], ["Si", 0.0, 0.3333, 0.175], ["C", 1.0, 0.5, 0.1894], ["C", 0.1667, 0.8333, 0.1894], ["C", 0.0, 0.0, 0.1894], ["C", 0.1667, 0.3333, 0.1894], ["C", 0.3333, 0.6667, 0.1894], ["C", 0.3333, 0.1667, 0.1894], ["C", 0.5, 0.5, 0.1894], ["C", 0.6667, 0.8333, 0.1894], ["C", 0.5, 1.0, 0.1894], ["C", 0.6667, 0.3333, 0.1894], ["C", 0.8333, 0.6667, 0.1894], ["C", 0.8333, 0.1667, 0.1894], ["Si", 1.0, 0.5, 0.2333], ["Si", 0.1667, 0.8333, 0.2333], ["Si", 0.0, 0.0, 0.2333], ["Si", 0.1667, 0.3333, 0.2333], ["Si", 0.3333, 0.6667, 0.2333], ["Si", 0.3333, 0.1667, 0.2333], ["Si", 0.5, 0.5, 0.2333], ["Si", 0.6667, 0.8333, 0.2333], ["Si", 0.5, 1.0, 0.2333], ["Si", 0.6667, 0.3333, 0.2333], ["Si", 0.8333, 0.6667, 0.2333], ["Si", 0.8333, 0.1667, 0.2333], ["C", 0.1667, 0.6667, 0.2479], ["C", 0.3333, 0.0, 0.2479], ["C", 0.1667, 0.1667, 0.2479], ["C", 0.3333, 0.5, 0.2479], ["C", 0.5, 0.8333, 0.2479], ["C", 0.5, 0.3333, 0.2479], ["C", 0.6667, 0.6667, 0.2479], ["C", 0.8333, 0.0, 0.2479], ["C", 0.6667, 0.1667, 0.2479], ["C", 0.8333, 0.5, 0.2479], ["C", 0.0, 0.8333, 0.2479], ["C", 0.0, 0.3333, 0.2479], ["H", 0.1667, 0.6667, 0.2727], ["H", 0.3333, 0.0, 0.2727], ["H", 0.1667, 0.1667, 0.2727], ["H", 0.3333, 0.5, 0.2727], ["H", 0.5, 0.8333, 0.2727], ["H", 0.5, 0.3333, 0.2727], ["H", 0.6667, 0.6667, 0.2727], ["H", 0.8333, 0.0, 0.2727], ["H", 0.6667, 0.1667, 0.2727], ["H", 0.8333, 0.5, 0.2727], ["H", 0.0, 0.8333, 0.2727], ["H", 0.0, 0.3333, 0.2727], ["O", 0.082, 0.8309, 0.8509], ["O", 0.2814, 0.4942, 0.908], ["O", 0.8286, 0.9043, 0.7313], ["Zr", 0.8514, 0.3457, 0.7014], ["O", 0.5848, 0.9943, 0.8465], ["O", 0.8295, 0.6833, 0.6722], ["O", 0.7312, 0.7597, 0.7819], ["O", 0.1307, 0.8153, 0.9614], ["O", 0.3944, 0.1687, 0.7367], ["O", 0.941, 0.6826, 0.7813], ["O", 0.9915, 0.3253, 0.9108], ["Ti", 0.2199, 0.087, 0.7543], ["O", 0.1458, 0.1721, 0.731], ["O", 0.3702, 0.058, 0.8508], ["Zr", 0.6476, 0.6325, 0.82], ["O", 0.8246, 0.0703, 0.7853], ["Ti", 0.904, 0.8308, 0.7602], ["Ti", 0.5447, 0.0677, 0.879], ["O", 0.3565, 0.1914, 0.6726], ["O", 0.2439, 0.4896, 0.7392], ["O", 0.3175, 0.8168, 0.7236], ["O", 0.3212, 0.1883, 0.7991], ["Ti", 0.9236, 0.8685, 0.8719], ["O", 0.9175, 0.0057, 0.8936], ["Zr", 0.1151, 0.7435, 0.7128], ["Zr", 0.6884, 0.6903, 0.7019], ["O", 0.2618, 0.7288, 0.8433], ["O", 0.0417, 0.0012, 0.7853], ["O", 0.1292, 0.6503, 0.907], ["Zr", 0.5108, 0.8592, 0.9333], ["O", 0.0046, 0.5092, 0.9607], ["O", 0.1971, 0.1792, 0.9078], ["Ti", 0.072, 0.4331, 0.7598], ["O", 0.5383, 0.7093, 0.9067], ["O", 0.677, 0.3245, 0.9621], ["Zr", 0.4404, 0.9321, 0.8114], ["O", 0.2369, 0.3877, 0.8554], ["O", 0.5182, 0.8488, 0.7828], ["Ti", 0.9854, 0.1272, 0.807], ["O", 0.7739, 0.8091, 0.8461], ["Ti", 0.1498, 0.4794, 0.9358], ["O", 0.0937, 0.3218, 0.7937], ["Zr", 0.0611, 0.2168, 0.8825], ["O", 0.6555, 0.8201, 0.9613], ["O", 0.4703, 0.6365, 0.8462], ["O", 0.6585, 0.0486, 0.9103], ["Ti", 0.4263, 0.5251, 0.8816], ["O", 0.5393, 0.1341, 0.795], ["O", 0.1561, 0.8299, 0.6721], ["Zr", 0.7786, 0.2727, 0.9302], ["O", 0.6413, 0.0258, 0.7282], ["O", 0.8545, 0.1856, 0.6734], ["Ti", 0.2103, 0.8019, 0.8814], ["O", 0.5165, 0.5092, 0.9623], ["O", 0.0735, 0.0693, 0.8436], ["Zr", 0.2644, 0.5337, 0.8232], ["O", 0.1037, 0.8969, 0.7377], ["O", 0.1646, 0.5949, 0.7881], ["O", 0.5044, 0.9965, 0.6723], ["O", 0.9635, 0.2769, 0.7282], ["Ti", 0.1625, 0.0418, 0.9359], ["Ti", 0.8646, 0.3167, 0.8229], ["Ti", 0.4285, 0.5718, 0.7505], ["O", 0.6461, 0.4518, 0.7864], ["O", 0.9929, 0.5058, 0.6732], ["O", 0.0129, 0.0069, 0.9615], ["O", 0.8784, 0.392, 0.7826], ["O", 0.4228, 0.542, 0.7922], ["O", 0.3277, 0.6705, 0.9598], ["O", 0.6264, 0.2555, 0.8943], ["Ti", 0.4746, 0.8553, 0.7001], ["O", 0.8272, 0.598, 0.8385], ["Ti", 0.5294, 0.2874, 0.8098], ["O", 0.0117, 0.479, 0.8391], ["Ti", 0.6816, 0.9345, 0.7561], ["O", 0.8519, 0.4893, 0.9121], ["O", 0.8252, 0.6587, 0.7323], ["Ti", 0.0318, 0.176, 0.6988], ["O", 0.5652, 0.4888, 0.8994], ["O", 0.8288, 0.1728, 0.9629], ["O", 0.3151, 0.141, 0.9618], ["O", 0.163, 0.359, 0.9629], ["Ti", 0.9852, 0.6812, 0.9308], ["Ti", 0.8058, 0.5027, 0.7597], ["O", 0.8358, 0.6667, 0.9619], ["O", 0.7022, 0.3625, 0.7293], ["Zr", 0.5049, 0.3153, 0.7036], ["Zr", 0.66, 0.6506, 0.9335], ["O", 0.1557, 0.3207, 0.6738], ["O", 0.6694, 0.3256, 0.6724], ["O", 0.6559, 0.8274, 0.6729], ["O", 0.5429, 0.7455, 0.7286], ["O", 0.9191, 0.1924, 0.8423], ["O", 0.5327, 0.5043, 0.6734], ["O", 0.8415, 0.7097, 0.9023], ["O", 0.703, 0.3083, 0.8381], ["O", 0.5232, 0.4929, 0.7304], ["Zr", 0.0476, 0.6728, 0.818], ["Zr", 0.7185, 0.4616, 0.8748], ["O", 0.5367, 0.422, 0.842], ["O", 0.1081, 0.8778, 0.907], ["O", 0.389, 0.9018, 0.8997], ["O", 0.9906, 0.5315, 0.7334], ["O", 0.4976, 0.9887, 0.9638], ["Ti", 0.2163, 0.029, 0.8267], ["O", 0.0008, 0.0247, 0.6734], ["O", 0.3574, 0.6975, 0.6736], ["O", 0.2285, 0.8959, 0.8001]]}, "definitions": "The barrier for holes is the channel's valence edge less the insulator's, and that for electrons is the insulator's conduction edge less the channel's. By our own rule, the glass's valence edge passes over one filled level for every 20 anions, which in oxides usually puts it 0.2 to 0.7 eV under the highest, and with nitrogen can put it further. Its conduction edge passes over up to as many empty levels that are spread over fewer than ten atoms.", "run_times": ["r²SCAN and HSE06 on the channel's crystal (8 atoms): 8 s on 16 vCPUs (Intel Xeon).", "melt, quench and vibrations of the glass with PET-MAD, 6 runs (105 atoms): 2,243 to 2,755 s each on 4 vCPUs (AMD EPYC).", "r²SCAN relaxation of the glass in the DFT code, 6 runs (105 atoms): 144 to 437 s each on 16 vCPUs (AMD EPYC, Intel Xeon).", "levels of the glass in the DFT code, once with HSE06 and twice with dielectric-dependent PBE0, 6 runs (105 atoms): 324 to 544 s each on 16 vCPUs (AMD EPYC, Intel Xeon).", "melt and quench of the insulator on the channel with PET-MAD, 10 runs (276 atoms): 504 to 1,427 s each on 16 vCPUs (AMD EPYC, Intel Xeon).", "r²SCAN relaxation of the stack in the DFT code, 10 runs (372 atoms): 204 to 576 s each on 16 vCPUs (Intel Xeon)."]}